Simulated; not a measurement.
{"step": "SiH3Cl* → SiH3* + Cl*", "face": "Cu(111)", "about": "Part of a network of reactions for the thermal atomic layer deposition of Cu on itself. The slab was cut from the crystal at rev-vdW-DF2's lattice (a = 3.608 Å), and is 6.2 Å thick, with its lowest 50% of atoms held. In rev-vdW-DF2's tests of this slab with Cl, CO and an adatom, a finer k-mesh than the energies' moved an energy of adsorption by up to 0.02 eV (1.4%), a wider cell (where the site was the same) by 0.03 eV (2.2%), and more held layers by 0.04 eV (3.0%), where the percentages are of those energies' mean size.", "method": "Plane-wave PAW DFT in our DFT code. rev-vdW-DF2 made the structures and vibrations, from starts that learned potentials proposed, and r²SCAN+rVV10, optB88-vdW and RPBE are single points on those structures. optB88-vdW is close kin to rev-vdW-DF2, so their agreement shows little, and RPBE has no dispersion, so it binds large fragments too weakly. A star marks what is adsorbed. Each fragment is alone in its cell on a clean face, where a film that grows is crowded and rough. Energies are electronic, with no zero-point energy unless they say so. The slab is Cu64, with its lowest 32 atoms held, in a cell of 0.90 nm² by 22.5 Å, with a dipole correction. Its k-mesh is 2×2 shifted for structures and 4×4 shifted for energies, which are extrapolated from a Gaussian smearing of 0.2 eV. Each energy had a search for lower electronic states. rev-vdW-DF2's also tested for a magnet, and the other methods have spin only where it found one. Wavenumbers are with the slab held still, so by the reduced mass the stretch of a bond to one of its atoms is too low, by up to about half where that atom is much the lighter. Reactants and products are each at their lowest found, and apart, from runs that aren't among those timed here. For a metal complex that any cycle doses, a whole silane, H2, O2, O3 and N2O, that is only among the forms in which it lands from the gas. Free molecules and solids were relaxed in rev-vdW-DF2 too, in cells and meshes of their own, and each method has one cutoff for them and the slab. Atoms count as bonded within 1.22 times the sum of their covalent radii plus 0.1 Å, and hollows of different stacking aren't told apart.", "search": "The learned potential PET-MAD began 18 scans and 40 guesses with the bonds half made, and refined the lowest, which it also tried at 24 other places. Another learned potential climbed from 32 copies of the lowest tops. DFT tried 1 of the lowest paths, and a lower one may exist. Moves between sites and conformers are taken to be faster than the step. One calculator jumped between all these structures, which is the likely cause of any warning on its trajectory's energy.", "known_errors": ["Against 15 barriers of small molecules on Ru, Rh, Ir and NiAl, derived from measurements (three are those of functionals that match molecular beams, one of them RPBE), the mean absolute error was 0.41 eV (46% of the mean size) in rev-vdW-DF2, 0.50 (55%) in r²SCAN+rVV10, 0.35 (39%) in optB88-vdW and 0.16 (18%) in RPBE. On average rev-vdW-DF2 put the 7 from the gas 0.56 eV (77%) too low, the 5 splittings on the surface 0.29 eV (31%) too low and the 3 recombinations 0.28 eV (22%) too high. In rev-vdW-DF2, 29 differences between them of over 0.2 eV (0.87 on average) were 58% off, and 86% had the right sign. So rev-vdW-DF2 missed our pass mark (0.2 eV and 25%, with differences under 50% off and 85% right in sign). RPBE met it. Trends between faces are barely tested. No measured case had a halogen, a precursor or a large ligand, or was on Mo or a silicide.", "A random 162 steps were searched again on PET-MAD alone, about three times as hard and from another seed. In rev-vdW-DF2 its top was over 0.1 eV lower (about 14% of a typical barrier) in 24, and that much higher in 11. Only 10 of the lower ones were converged saddles that lead to the products, and those were at most 0.5 eV lower.", "As a test of the program alone, VASP made r²SCAN+rVV10 single points on the same structures for 1099 steps of smaller fragments without spin. Its barriers differed from our DFT code's by a mean 0.004 eV (0.6% of their mean size), and by at most 0.03."], "outcome": "The top is a saddle that was converged on DFT's forces, with a negative curvature along its mode. DFT relaxations from its two sides gave the structures before and after it. Those could stop at 0.05 eV/Å, so either may be a shelf and no true minimum.", "top_above_the_reactants_eV": {"rev-vdW-DF2": 0.32, "r²SCAN+rVV10": 0.3, "optB88-vdW": 0.32, "RPBE": 0.45, "range": "0.15 eV, 43% of their mean size (0.02 eV without RPBE)"}, "top_above_the_free_molecule_eV": {"rev-vdW-DF2": -0.07, "r²SCAN+rVV10": -0.5, "optB88-vdW": 0.05, "RPBE": 0.89, "range": "1.39 eV, 368% of their mean size (0.55 eV without RPBE)", "signs": "differ"}, "reaction_energy_eV": {"rev-vdW-DF2": -0.5, "r²SCAN+rVV10": -0.61, "optB88-vdW": -0.54, "RPBE": -0.4, "range": "0.21 eV, 41% of their mean size (0.11 eV without RPBE)", "signs": "agree"}, "rates": {"about": "By transition-state theory, at kT/h over the highest in free energy of the top and the two sides, with no tunnelling, diffusion or count of equivalent paths. Where two fragments meet, a constant is per site, and is to be multiplied by both coverages. The adsorbate's atoms vibrate harmonically on a rigid slab, with imaginary modes and those under 50 cm⁻¹ raised to that, which understates the entropy of what is loosely bound.", "°C": [200, 300, 400], "forward": {"rev-vdW-DF2_zero_point_change_to_the_top_eV": -0.01, "rev-vdW-DF2_prefactor_over_the_top_at_300_°C_per_s": "2.4e+12", "log10_rate_constant_per_s": {"rev-vdW-DF2": [9.0, 9.6, 10.1], "r²SCAN+rVV10": [9.2, 9.8, 10.2], "optB88-vdW": [9.0, 9.6, 10.1], "RPBE": [7.6, 8.4, 9.0], "range": [1.6, 1.4, 1.2], "range_without_RPBE": [0.2, 0.2, 0.1]}}, "backward": {"rev-vdW-DF2_zero_point_change_to_the_top_eV": 0.0, "rev-vdW-DF2_prefactor_over_the_top_at_300_°C_per_s": "1.1e+12", "log10_rate_constant_per_s": {"rev-vdW-DF2": [3.4, 4.9, 5.9], "r²SCAN+rVV10": [2.4, 4.1, 5.2], "optB88-vdW": [3.0, 4.5, 5.6], "RPBE": [3.0, 4.5, 5.6], "range": [1.0, 0.8, 0.7], "range_without_RPBE": [1.0, 0.8, 0.7]}}, "from_the_gas": {"about": "Of an ideal gas that is trapped at every collision, and then either leaves or takes this step, on 15 sites a nm².", "collisions_per_site_and_s_at_10_Pa": [9900.0, 9000.0, 8300.0], "log10_chance_per_collision": {"rev-vdW-DF2": [-3.0, -3.1, -3.1], "r²SCAN+rVV10": [0.0, -0.1, -0.2], "optB88-vdW": [-4.2, -4.1, -4.0], "RPBE": [-13.2, -11.5, -10.2], "range": [13.2, 11.4, 10.0], "range_without_RPBE": [4.2, 4.0, 3.8]}}}, "in_rev-vdW-DF2": {"apart": {"SiH3Cl*": "Si to 2 Cu; H to 1 Cu (×2)", "Cl*": "Cl to 3 Cu", "SiH3*": "Si to 3 Cu; H to 1 Cu"}, "along_the_path": {"before": {"eV_against_the_top_on_the_structures_mesh": -0.35, "parting_Si1–Cl5_Å": 2.1, "bonded": "Si to 2 Cu; H to 1 Cu (×2)"}, "top": {"eV_against_the_top_on_the_structures_mesh": 0.0, "parting_Si1–Cl5_Å": 2.71, "bonded": "Si to 3 Cu; H to 1 Cu (×2); Cl to 1 Cu"}, "after": {"eV_against_the_top_on_the_structures_mesh": -0.79, "parting_Si1–Cl5_Å": 4.53, "bonded": "Si to 3 Cu; H to 1 Cu; Cl to 3 Cu"}}, "at_the_top": {"bonds_to_the_slab_Å": {"Si1–Cu(s)": [2.33, 2.34, 2.48], "H2–Cu(s)": [1.69], "H3–Cu(s)": [1.7], "Cl5–Cu(s)": [2.3]}, "own_bonds_Å": {"Si1–H2": 1.62, "Si1–H3": 1.61, "Si1–H4": 1.49, "Si1–Cl5": 2.71}, "bader_charge_e": -0.35, "bader_charges_e": {"Si1": 1.85, "H2": -0.52, "H3": -0.52, "H4": -0.6, "Cl5": -0.56}, "work_function_eV": {"clean": 5.02, "with_it": 5.1}, "d_band_centre_of_the_bonded_atoms_when_clean_eV": -2.44, "largest_move_of_a_slab_atom_Å": 0.11, "wavenumbers_cm-1": "199i 54 88 172 204 266 401 508 626 660 1113 1123 1428 1492 2162", "structure_Å": "Si1 0.00 0.00 1.84; H2 1.51 0.56 1.70; H3 -1.53 0.50 1.72; H4 0.02 -0.66 3.18; Cl5 -0.04 2.66 2.38; Cu(s) -0.02 -1.70 0.04; Cu(s) -1.39 0.50 0.03; Cu(s) 1.35 0.51 0.01; Cu(s) -0.02 2.77 0.08"}}, "notes": ["In RPBE the reactant lies above the free molecule at this structure, so that method's rates here mean little."], "run_times": ["a search for a fragment's poses with the learned potential PET-MAD (69 atoms): 298 s on 16 vCPUs (Intel Xeon).", "a search for a step's saddles with the learned potential PET-MAD (69 atoms): 1,239 s on 16 vCPUs (Intel Xeon).", "rev-vdW-DF2 search for a saddle and its ends in our DFT code, with the learned potential PET-MAD choosing the steps (69 atoms): 645 s on 16 vCPUs (Intel Xeon).", "rev-vdW-DF2 relaxation of a slab in our DFT code (64 atoms): 33 s on 16 vCPUs (AMD EPYC).", "rev-vdW-DF2 single point on a slab in our DFT code, with a search for lower electronic states, 3 runs (64 to 69 atoms): 61 to 365 s each on 16 vCPUs (AMD EPYC, Intel Xeon).", "r²SCAN+rVV10 single point on a slab in our DFT code, with a search for lower electronic states, 2 runs (64 to 69 atoms): 156 to 490 s each on 16 vCPUs (AMD EPYC, Intel Xeon).", "optB88-vdW single point on a slab in our DFT code, with a search for lower electronic states, 2 runs (64 to 69 atoms): 51 to 146 s each on 16 vCPUs (AMD EPYC, Intel Xeon).", "RPBE single point on a slab in our DFT code, with a search for lower electronic states, 2 runs (64 to 69 atoms): 42 to 54 s each on 16 vCPUs (AMD EPYC).", "searches for saddles and their ends with a learned potential, and not DFT (69 atoms): 15 s on one shared H100.", "rev-vdW-DF2 force constants of an adsorbate by finite differences in our DFT code (69 atoms): 273 s on 16 vCPUs (AMD EPYC)."]}